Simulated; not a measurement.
{"formula": "CoV3O8", "space_group": "P1", "property": "effective masses", "method": {"name": "r²SCAN+U without spin–orbit coupling or phonons, as the bare bands' conductivity masses, averaged over each edge's carriers at 300 K", "program": "The DFT code and BoltzTraP2 26.3.1"}, "notes": ["A carrier's mass is the harmonic mean over directions.", "The distance to the next band is the least at one k-point, among the states within 0.1 eV of the edge.", "A density-of-states mass is that of one band with both spins which would hold as many carriers.", "The moments are held in their order, which a real crystal may have lost at 300 K. Another order, even of nearly the same energy, can halve or double a heavy mass.", "Values are capped at 50 mₑ. A heavier mass is only rough, and the interpolation's noise can make it far too light.", "These masses can depend strongly on the U, and with the same U two codes differed by a quarter in one of our tests. Real carriers in such a crystal may hop as small polarons, which are left out.", "The remaining notes are on the crystal's structure and ground state.", "In our tests on oxides, the gap in r²SCAN with a U missed measured ones by 0.5 eV on average, and was about as often too wide as too narrow.", "r²SCAN+U can choose the wrong magnetic order, or give one to a crystal that really has none."], "caution": "Some of these results are doubtful; see the notes after them.", "structure": {"cell": {"a": 3.752, "b": 6.313, "c": 6.374, "alpha": 74.2, "beta": 89.79, "gamma": 72.73}, "sites": [["Co", "1a", 0, 0, 0], ["V", "1a", 0.5881, 0.8123, 0.4056], ["V", "1a", 0.758, 0.5973, 0.9858], ["V", "1a", 0.8884, 0.2028, 0.4177], ["O", "1a", 0.0497, 0.8905, 0.359], ["O", "1a", 0.1785, 0.6367, 0.9848], ["O", "1a", 0.4254, 0.1383, 0.3836], ["O", "1a", 0.5544, 0.8855, 0.0694], ["O", "1a", 0.6511, 0.6896, 0.686], ["O", "1a", 0.7465, 0.5054, 0.338], ["O", "1a", 0.8521, 0.307, 0.0508], ["O", "1a", 0.9255, 0.133, 0.6816]], "relaxed_in": "r²SCAN+U (U = 2.3 eV on Co and 1 eV on V)", "starting_structure": "a calculated one from the Alexandria database"}, "values": {"electron_mass_mₑ": 4.6, "electron_masses_by_direction_mₑ": {"at 5° from a": 2.4, "at 21° from [1−11]": 6.0, "at 18° from [1−1−1]": 15}, "electron_density_of_states_mass_mₑ": 3.9, "effective_density_of_conduction_states_at_300_K_per_cm3": 2e+20, "distance_to_the_next_conduction_band_of_its_spin_eV": 0.09, "distance_to_the_conduction_bottom_of_the_other_spin_eV": 0.22, "hole_mass_mₑ": 4.9, "hole_masses_by_direction_mₑ": {"at 4° from a": 1.9, "at 21° from b": 21, "at 16° from the normal to the ab plane": "over 50"}, "hole_density_of_states_mass_mₑ": 5.9, "effective_density_of_valence_states_at_300_K_per_cm3": 3.6e+20, "distance_to_the_next_valence_band_of_its_spin_eV": 0.19, "distance_to_the_valence_top_of_the_other_spin_eV": 0.42}, "ground_state": {"method": "r²SCAN+U", "program": "dft", "energy_above_hull_meV_per_atom": 46, "magnetic_order": "ferrimagnetic", "kind_of_order_is_decided_in_this_method": null}, "notes_on_the_results": {"notes": ["Holes: 1.85 mₑ at 4° from a, 20.8 at 21° from b and 50 at 16° from the normal to the ab plane, with a harmonic mean of 4.92. Their density-of-states mass, that of one band with both spins which would hold as many carriers as all their valleys do, is 5.91 mₑ. At the edge's own wavevector, the next band of its spin lies 0.34 eV lower. Among the states within 0.1 eV of the edge, that vertical distance falls to about 0.19 eV. The other spin's edge lies about 0.42 eV lower.", "The gap of these bands, 0.86 eV, is well under HSE06's, 2.07, but HSE06 can overstate the gaps of such compounds, so either may be the nearer.", "The magnetic cell is twice as large as the crystal's primitive cell. That folds the bands, so the next band can be the same one, brought from another wavevector.", "The remaining notes are on the crystal's structure and ground state.", "The crystal's relaxation began in space group Cm with 12 atoms in the primitive cell, and didn't keep that symmetry.", "The crystal lies 46 meV per atom above another structure of this formula, one from the Materials Project in space group Iba2.", "An antiferromagnet with a longer period may be lower."], "on_the_method": {"known_error": "We have no test on magnets or on bands as narrow as its electrons' and holes', whose masses depend strongly on the functional and the U, and whose real carriers often hop as small polarons."}}, "run_times": {"this_property": ["r²SCAN+U single point with band energies, 5 runs (24 atoms, 150 k-points, spin-polarised): from 80 s (bands at 1 k-point) to 15 min (bands at 320 k-points) on 16 vCPUs (Intel Xeon), summing to 27 min.", "BoltzTraP2, band interpolation and Boltzmann transport (24 atoms, 10 bands, 348 irreducible k-points): 7 s on 4 vCPUs (AMD EPYC).", "Together these used 7.3 vCPU-hours."]}}